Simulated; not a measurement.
{"material": "amorphous SiO₂/largely crystalline HfO₂ with an oxide layer of 75% Na and 25% Sn", "family": "dipole layers between amorphous silica and largely crystalline hafnia", "design": {"dopant": "Sn", "codopant": "Na", "share": 75}, "added_cations_1e14_per_cm2": {"Na": 5.44, "Sn": 1.81}, "method": "Learned potentials made this structure. NEP89 quenched the two films, and PET-MAD relaxed them, and then, with every mass set to 25 u, melted the middle of the stack at 5000 K, held it at 3200 K for 4.5 ps, cooled it to 1400 K in 9 ps and then to 100 K, and relaxed it. r²SCAN at 500 eV (PAW, Γ point, dipole correction) then relaxed it for up to 12 steps, towards 0.12 eV/Å. Atoms tagged 0 stayed where the potentials put them, and those tagged 2 moved as one body. The undoped stacks' and crystalline oxides' values were calculated beforehand in the DFT code, with the same PAW files. A threshold shift is the vacuum step of a blank, which is the same stack with a layer of HfO₂, less this stack's.", "check_against_measurements": "This method missed its check: for six elements, differences between mean shifts were 0.32 V off, where 0.25 was allowed and predicting no change gives 0.44. That supports a large change's direction, and not its size. The other quantities are unchecked. No measured shift was compared for Na. No measured shift was compared for Sn.", "limits": "There is no silicon channel, gate metal or fixed charge, and the layer was put at the interface by hand. The potentials have no explicit long-range electrostatics. PET-MAD's energies favour large dipoles more than r²SCAN's do, so it probably exaggerates differences between layers. The slab's free faces can set its gap. The melt's height is fixed by an assumed volume for each oxide, which the added thickness mostly repeats.", "note": "This is one small glass. Its step scatters from glass to glass by 0.6 to 1.2 V, depending on the layer, so only the mean of many is a prediction. A state's shares are as the DFT code divides it among the atoms, and another division would give other shares.", "zero_of_the_shifts": "The blank only adds HfO₂ to HfO₂, which should shift nothing, yet its vacuum step lies 0.26 ± 0.05 V from that of the stack with no layer, for an unknown cause. So the zero of these shifts is unsure by about that much, and those from the blank were mostly more negative than the measured ones.", "threshold_shift_of_all_cells_V": {"mean": -1.238, "standard_error": 0.077, "cells": 121, "mean_from_the_stack_with_no_layer": -0.966}, "r2SCAN": {"vacuum_step_hafnia_less_silica_eV": 0.665, "slab_gap_eV": 3.45, "highest_filled_state_shares": {"O": 0.95, "Si": 0.0, "Hf": 0.05, "Na": 0.0, "Sn": 0.0}, "lowest_empty_state_shares": {"O": 0.6, "Si": 0.08, "Hf": 0.05, "Na": 0.06, "Sn": 0.22}, "threshold_shift_V": -2.494, "largest_force_left_eV_per_angstrom": 0.087, "dopants": {"Na": {"effective_coordination_number": 4.51, "oxygen_bond_angstrom": 2.413, "share_of_its_oxygens_on_Si": 0.68, "share_of_its_oxygens_on_Hf": 0.58}, "Sn": {"effective_coordination_number": 4.3, "oxygen_bond_angstrom": 1.985, "share_of_its_oxygens_on_Si": 0.33, "share_of_its_oxygens_on_Hf": 0.78}}, "Si_O_Si_bridges": 41, "oxygens_on_one_Si": 14, "O_O_bonds": 0}, "structure_from_the_learned_potentials": {"cell_angstrom": [10.5, 10.5, 28.0], "elements": "O O Si O O Si O O O O Si Si O Si O O Si Si Si O Si O O O Si Si O O O O Si Si O O O O Si O O O O O Si O Si Si O Si O O O O Si O O O O O O O O Si O Si Si Si O O Si O O O O O Hf O O O O O O Hf Hf Hf Hf O Hf Hf O O O O O O O Hf O Hf O O O O O O Hf O Hf Hf O O Hf O Hf O O O O O Hf Hf Hf O O Hf O O O Hf O O O Hf Hf O O Hf O O O O Hf Hf O O Na O O Na O Na O O Na Sn O Sn Na O Na", "tags": "100111001101111001110010100101000110100000010100001100010110011111110101211221212111122111112222212112211222112221221111111122221112212212112222111111111111111", "positions_angstrom": [[0.66, 2.838, 11.124], [4.109, 6.675, 7.387], [1.584, 4.051, 7.91], [8.839, 2.737, 12.271], [7.01, 6.697, 11.098], [1.697, 4.072, 11.041], [2.352, 7.379, 5.634], [8.678, 5.124, 7.527], [4.808, 0.096, 12.665], [8.898, 3.547, 9.654], [1.629, 8.667, 6.354], [8.218, 6.58, 12.265], [9.275, 9.916, 12.101], [1.354, 8.85, 9.504], [6.511, 1.64, 11.339], [1.655, 8.47, 7.98], [7.398, 9.168, 8.443], [5.723, 10.106, 16.761], [5.125, 0.79, 14.144], [3.041, 3.946, 11.939], [3.836, 0.393, 6.212], [2.869, 3.189, 7.442], [3.332, 6.227, 13.56], [0.127, 3.354, 7.746], [4.025, 5.11, 12.585], [7.943, 5.652, 6.163], [7.91, 9.407, 5.343], [10.383, 9.376, 9.706], [6.96, 10.434, 7.523], [1.574, 7.587, 10.513], [5.672, 6.67, 7.807], [6.789, 10.482, 5.902], [5.194, 10.15, 5.662], [5.05, 10.002, 10.128], [4.42, 0.47, 17.242], [5.534, 3.272, 6.568], [0.617, 6.866, 11.65], [0.074, 8.82, 5.866], [6.182, 8.06, 8.502], [6.534, 6.389, 6.475], [7.602, 4.289, 5.291], [2.514, 9.981, 5.96], [3.943, 3.288, 6.212], [4.031, 1.602, 10.356], [9.007, 8.393, 6.069], [9.22, 10.13, 10.55], [3.984, 0.674, 7.817], [2.973, 6.073, 6.381], [8.116, 2.613, 7.194], [3.692, 1.853, 5.458], [9.4, 1.17, 10.116], [1.899, 4.377, 9.472], [9.042, 3.619, 8.041], [3.614, 4.779, 5.558], [7.008, 1.477, 5.258], [4.545, 5.969, 11.212], [8.846, 6.849, 5.516], [0.972, 5.306, 11.798], [0.933, 7.595, 13.06], [8.65, 8.45, 7.667], [5.913, 5.393, 8.775], [3.786, 0.301, 9.384], [8.034, 5.105, 12.928], [9.564, 2.581, 10.86], [5.219, 0.762, 11.236], [5.987, 5.588, 10.476], [9.548, 6.848, 11.293], [6.36, 4.096, 10.858], [7.038, 2.917, 6.028], [7.814, 9.614, 9.906], [1.665, 5.462, 7.132], [2.459, 10.005, 9.805], [0.321, 5.915, 22.736], [3.264, 7.253, 16.497], [2.77, 4.03, 18.596], [7.962, 7.656, 20.727], [5.241, 0.661, 20.922], [8.4, 7.69, 13.42], [8.006, 2.404, 22.682], [1.009, 4.574, 17.887], [0.316, 2.415, 22.741], [10.075, 9.129, 13.773], [2.724, 7.705, 18.483], [10.175, 5.932, 17.124], [6.891, 3.348, 12.634], [0.314, 9.418, 22.742], [6.714, 4.156, 22.309], [7.682, 7.575, 18.587], [8.862, 9.434, 18.953], [4.022, 2.356, 19.125], [6.839, 0.807, 17.008], [9.083, 5.928, 19.038], [7.962, 4.153, 20.724], [8.006, 9.401, 22.688], [5.241, 4.161, 20.919], [1.464, 7.666, 22.313], [10.491, 0.663, 20.925], [2.694, 0.465, 18.535], [2.712, 7.672, 20.726], [6.499, 3.872, 16.879], [9.182, 9.766, 15.377], [7.962, 0.652, 20.729], [5.241, 7.664, 20.921], [9.23, 2.554, 19.093], [5.318, 2.444, 17.494], [10.489, 7.665, 20.926], [4.126, 2.411, 21.208], [6.712, 7.656, 22.312], [6.705, 2.441, 18.98], [6.558, 5.981, 18.52], [1.462, 0.666, 22.316], [8.011, 5.9, 22.682], [9.377, 2.41, 21.21], [9.101, 4.147, 16.991], [5.565, 2.409, 22.736], [2.757, 9.417, 22.686], [0.836, 8.516, 15.412], [1.707, 0.198, 16.668], [7.652, 4.273, 18.515], [10.47, 9.319, 17.121], [0.062, 2.712, 17.386], [5.581, 10.01, 15.114], [8.88, 7.555, 16.961], [8.13, 0.886, 18.646], [2.712, 4.164, 20.723], [2.762, 5.916, 22.677], [2.759, 2.419, 22.685], [9.379, 5.91, 21.21], [1.322, 9.541, 18.746], [6.333, 1.867, 14.063], [3.534, 5.916, 19.044], [9.375, 9.412, 21.214], [6.71, 0.656, 22.313], [3.872, 9.296, 19.093], [5.568, 5.909, 22.733], [4.129, 5.912, 21.204], [0.85, 7.377, 17.838], [10.491, 4.16, 20.925], [3.751, 1.478, 14.646], [0.628, 2.579, 15.428], [1.466, 4.163, 22.311], [4.124, 9.413, 21.212], [5.564, 9.409, 22.74], [2.712, 0.67, 20.73], [8.299, 1.284, 15.218], [1.583, 2.217, 18.573], [6.302, 8.766, 17.416], [7.422, 8.262, 15.299], [5.246, 4.399, 13.33], [4.1, 8.248, 11.673], [0.551, 5.702, 15.316], [3.803, 3.69, 16.966], [10.173, 4.192, 13.819], [2.01, 6.964, 14.942], [0.989, 0.096, 13.514], [1.827, 1.089, 14.921], [4.968, 5.459, 16.193], [9.659, 0.85, 17.32], [6.32, 2.616, 9.214]]}, "structure_after_r2SCAN": {"cell_angstrom": [10.5, 10.5, 28.0], "elements": "O O Si O O Si O O O O Si Si O Si O O Si Si Si O Si O O O Si Si O O O O Si Si O O O O Si O O O O O Si O Si Si O Si O O O O Si O O O O O O O O Si O Si Si Si O O Si O O O O O Hf O O O O O O Hf Hf Hf Hf O Hf Hf O O O O O O O Hf O Hf O O O O O O Hf O Hf Hf O O Hf O Hf O O O O O Hf Hf Hf O O Hf O O O Hf O O O Hf Hf O O Hf O O O O Hf Hf O O Na O O Na O Na O O Na Sn O Sn Na O Na", "tags": "100111001101111001110010100101000110100000010100001100010110011111110101211221212111122111112222212112211222112221221111111122221112212212112222111111111111111", "positions_angstrom": [[0.66, 2.767, 11.072], [4.109, 6.675, 7.387], [1.584, 4.051, 7.91], [8.822, 2.663, 12.226], [6.992, 6.656, 11.04], [1.689, 4.007, 11.023], [2.352, 7.379, 5.634], [8.678, 5.124, 7.527], [4.753, 0.018, 12.554], [8.903, 3.55, 9.648], [1.629, 8.667, 6.354], [8.224, 6.505, 12.156], [9.179, 10.0, 12.094], [1.344, 8.813, 9.511], [6.508, 1.586, 11.252], [1.655, 8.47, 7.98], [7.398, 9.168, 8.443], [5.587, 9.978, 16.599], [5.047, 0.707, 14.03], [3.031, 3.883, 11.909], [3.836, 0.393, 6.212], [2.869, 3.189, 7.442], [3.284, 6.223, 13.432], [0.127, 3.354, 7.746], [4.004, 5.071, 12.534], [7.943, 5.652, 6.163], [7.91, 9.407, 5.343], [10.377, 9.328, 9.769], [6.96, 10.434, 7.523], [1.578, 7.493, 10.431], [5.672, 6.67, 7.807], [6.789, 10.482, 5.902], [5.194, 10.15, 5.662], [5.041, 9.962, 10.047], [4.287, 0.348, 17.057], [5.534, 3.272, 6.568], [0.597, 6.785, 11.559], [0.074, 8.82, 5.866], [6.182, 8.06, 8.502], [6.534, 6.389, 6.475], [7.602, 4.289, 5.291], [2.514, 9.981, 5.96], [3.943, 3.288, 6.212], [4.02, 1.57, 10.324], [9.007, 8.393, 6.069], [9.201, 10.141, 10.542], [3.984, 0.674, 7.817], [2.973, 6.073, 6.381], [8.116, 2.613, 7.194], [3.692, 1.853, 5.458], [9.404, 1.153, 10.021], [1.911, 4.357, 9.464], [9.042, 3.619, 8.041], [3.614, 4.779, 5.558], [7.008, 1.477, 5.258], [4.519, 5.919, 11.155], [8.846, 6.849, 5.516], [0.937, 5.229, 11.758], [0.901, 7.546, 12.944], [8.65, 8.45, 7.667], [5.913, 5.393, 8.775], [3.76, 0.266, 9.37], [8.033, 5.04, 12.825], [9.555, 2.541, 10.82], [5.219, 0.704, 11.163], [5.967, 5.543, 10.458], [9.539, 6.764, 11.157], [6.346, 4.042, 10.803], [7.038, 2.917, 6.028], [7.806, 9.605, 9.902], [1.665, 5.462, 7.132], [2.437, 9.979, 9.812], [0.146, 5.799, 22.545], [3.155, 7.221, 16.369], [2.606, 3.914, 18.42], [7.787, 7.54, 20.536], [5.066, 0.545, 20.731], [8.417, 7.628, 13.284], [7.831, 2.288, 22.49], [0.859, 4.448, 17.69], [0.141, 2.299, 22.55], [10.031, 9.063, 13.659], [2.548, 7.616, 18.352], [10.042, 5.81, 16.935], [6.859, 3.291, 12.576], [0.139, 9.302, 22.551], [6.539, 4.039, 22.118], [7.566, 7.452, 18.404], [8.713, 9.312, 18.761], [3.867, 2.235, 18.92], [6.711, 0.669, 16.816], [8.938, 5.807, 18.834], [7.787, 4.037, 20.532], [7.831, 9.285, 22.496], [5.066, 4.044, 20.728], [1.289, 7.55, 22.122], [10.316, 0.547, 20.734], [2.557, 0.373, 18.355], [2.537, 7.556, 20.535], [6.367, 3.759, 16.694], [9.097, 9.686, 15.22], [7.787, 0.536, 20.538], [5.066, 7.548, 20.73], [9.061, 2.461, 18.892], [5.16, 2.344, 17.279], [10.314, 7.549, 20.735], [3.951, 2.295, 21.017], [6.537, 7.54, 22.121], [6.54, 2.318, 18.774], [6.429, 5.867, 18.316], [1.287, 0.549, 22.125], [7.836, 5.784, 22.491], [9.202, 2.294, 21.019], [8.972, 4.021, 16.771], [5.39, 2.293, 22.545], [2.582, 9.301, 22.495], [0.754, 8.429, 15.298], [1.579, 0.154, 16.504], [7.523, 4.138, 18.313], [10.314, 9.198, 16.983], [-0.073, 2.585, 17.208], [5.458, 9.885, 14.947], [8.754, 7.447, 16.761], [7.973, 0.778, 18.462], [2.538, 4.048, 20.532], [2.587, 5.8, 22.486], [2.584, 2.303, 22.494], [9.204, 5.794, 21.019], [1.186, 9.429, 18.559], [6.26, 1.774, 13.951], [3.395, 5.804, 18.842], [9.2, 9.296, 21.022], [6.536, 0.54, 22.122], [3.72, 9.196, 18.911], [5.394, 5.793, 22.542], [3.954, 5.796, 21.013], [0.695, 7.244, 17.693], [10.316, 4.044, 20.734], [3.684, 1.422, 14.517], [0.495, 2.464, 15.23], [1.292, 4.047, 22.12], [3.95, 9.297, 21.02], [5.389, 9.293, 22.548], [2.537, 0.554, 20.538], [8.234, 1.2, 15.065], [1.42, 2.112, 18.422], [6.159, 8.628, 17.238], [7.329, 8.174, 15.112], [5.245, 4.368, 13.24], [3.948, 8.185, 11.781], [0.486, 5.615, 15.149], [3.66, 3.618, 16.795], [10.116, 4.082, 13.745], [1.933, 6.89, 14.83], [1.035, -0.044, 13.346], [1.753, 1.016, 14.765], [4.875, 5.613, 16.64], [9.512, 0.734, 17.164], [6.207, 2.606, 9.164]]}, "run_times": ["melt and quench of 2 cells with the learned potential PET-MAD, 64 runs (159 atoms): 3,221 to 5,228 s each on 4 vCPUs (AMD EPYC, Intel Xeon).", "r²SCAN relaxation, 124 runs (159 atoms): 97 to 925 s each on 16 vCPUs (AMD EPYC, Intel Xeon).", "HSE06 single point, 4 runs (159 atoms): 355 to 766 s each on 16 vCPUs (AMD EPYC, Intel Xeon)."]}